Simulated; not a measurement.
{"formula": "NaAuP", "space_group": "C2/m", "property": "orbital make-up of the electronic states", "method": {"name": "r²SCAN, with Löwdin's projections of the states", "program": "our DFT code", "known_error": "In our tests on 61 crystals, our DFT code and VASP agreed within 0.05 eV on a centre and 1 point on a share nine times in ten, but another choice of orbitals often changes a share by 10 to 60% of itself, and typically moves a centre by 0.1 eV, or by 0.3 for an early metal's d and 0.7 for a metal's p."}, "notes": ["Our DFT code projects the states on free atoms' orbitals, made orthogonal by Löwdin's method, and our own script averages over energy, so counts and shares are approximate.", "A shell's centre is the mean energy of the middle 80% of its filled states, over all its element's atoms, and its marks are the means around their 10% and 90% points. Its count includes its share of the bonds, so a formally empty shell has one too.", "Energies are from the Fermi level, and states are counted down to −12 eV, or −17 for P 3p. A shell may have gaps between its marks, so its centre is a mean and needn't be a level. Weight in a distant band can pull a mark far out, and the centre too.", "Densities of states are of both spins, and are converged to about 5%, except beside narrow peaks and in dips. Those at the Fermi level are averaged over about 0.1 eV, so beside a steep edge they take in its tail.", "These states are calculated without spin–orbit coupling, which would split Au 5d."], "caution": "Some of these results are doubtful; see the notes after them.", "values": {"filled_shells": {"Au 5d": {"electrons_per_atom": 9.6, "centre_eV": -4.67, "lower_mark_eV": -6.2, "upper_mark_eV": -3.3}, "P 3p": {"electrons_per_atom": 3.9, "centre_eV": -3.43, "lower_mark_eV": -7.1, "upper_mark_eV": -0.9}}, "states_at_the_fermi_level_per_eV_per_atom": 0.052, "mean_states_per_eV_per_atom_in_ranges_from_the_fermi_level": {"−1.5 to 0 eV": 0.27, "−0.3 to 0 eV": 0.086, "0 to 0.3 eV": 0.04, "0 to 1.5 eV": 0.17}, "shares_at_the_fermi_level_percent": {"P 3p": 28, "Au 5d": 20, "the rest": 52}, "states_at_the_fermi_level_per_eV_per_atom_of_its_element": {"Au 5d": 0.031, "P 3p": 0.043}}, "structure": {"cell": {"a": 9.089, "b": 5.723, "c": 6.083, "beta": 125.04}, "sites": [["Na", "4i", 0.1225, 0, 0.358], ["Au", "4e", 0.25, 0.25, 0], ["P", "4i", 0.4942, 0, 0.3101]], "relaxed_in": "r²SCAN", "starting_structure": "a calculated one from the Open Quantum Materials Database"}, "ground_state": {"method": "r²SCAN", "program": "our DFT code", "energy_above_hull_meV_per_atom": 38, "magnetic_order": "none"}, "notes_on_the_results": {"notes": ["Within 1.5 eV of the Fermi level the density of states, per eV and atom and averaged over about 0.1 eV, is highest (0.45) at −0.90 eV. Within 1.5 eV of the Fermi level it is lowest (0.037) at +0.20 eV.", "The rest of the states lies in shells that aren't named, such as most elements' outer s, or in no orbital, as between the atoms. At the Fermi level it is so large that the named shells are a poor description. Most metals' empty p shells aren't projected on, so their neighbours' counts and shares take in part of that weight."]}, "run_times": {"this_property": ["Our DFT code, r²SCAN single point with density of states (6 atoms, 9×9×9 k-mesh, 16×16×16 k-mesh for the density of states): 27 s on 16 vCPUs (Intel Xeon)."]}}